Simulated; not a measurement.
{"formula": "Fe", "space_group": "Pm-3n", "property": "electric field gradients and quadrupole couplings", "method": {"name": "r²SCAN", "program": "dft", "known_error": "In our tests on 74 crystals, none a known magnet or with a U, 83 quadrupole couplings lay typically 10% from the measured ones, but small ones can be far off, and in four salts with nearly degenerate d orbitals Fe's Mössbauer splittings were mostly 1.6 to 3 times too large."}, "notes": ["The gradients are for atoms at rest. Vzz is the tensor's principal value of largest size. A site's number counts its element's sites in the structure's order.", "The gradients are those of the magnetic state, whose order, uneven filling of the orbitals or slight distortion can give a site a gradient or an asymmetry that the structure's symmetry forbids. Where it makes a site's atoms differ, the largest is given.", "The remaining notes are on the crystal's structure and ground state.", "r²SCAN can give a metal moments that are too large, or that the real one lacks, and can choose the wrong order."], "caution": "The crystal's structure or ground state is in some doubt; see the notes after the results.", "structure": {"cell": {"a": 4.58}, "sites": [["Fe", "2a", 0, 0, 0], ["Fe", "6c", 0.25, 0, 0.5]], "relaxed_in": "r²SCAN", "starting_structure": "a calculated one from the Alexandria database"}, "values": {"sites": {"Fe1": {"Vzz_1e21_V_per_m2": 0.0}, "Fe2": {"Vzz_1e21_V_per_m2": -1.08, "asymmetry": 0.0, "Vzz_axis": "along ⟨100⟩ (towards a neighbouring Fe)"}}}, "ground_state": {"method": "r²SCAN", "program": "dft", "energy_above_hull_meV_per_atom": 81, "magnetic_order": "ferromagnetic"}, "notes_on_the_results": {"notes": ["By Löwdin's projections, Fe2's d orbitals hold 6.78 electrons, and dxy + dx²−y² − (dxz + dyz)/2 − dz² is −0.08, with z along the axis of Vzz. These counts move charge from anions to cations, so they compare only between sites with like neighbours, and to about 0.03 electron. A positive imbalance makes Vzz more positive, but uneven p orbitals, which aren't counted, often outweigh it.", "The remaining notes are on the crystal's structure and ground state.", "Another structure of this formula, a measured one (COD 9006587) in space group Im-3m, lies 81 meV per atom below the crystal."]}, "run_times": {"this_property": ["r²SCAN single point with electric field gradients (8 atoms, 4,394 k-points, spin-polarised): 35 s on 16 vCPUs (AMD EPYC).", "r²SCAN single point with electric field gradients (8 atoms, 2,048 k-points, spin-polarised): 64 s on 4 vCPUs (AMD EPYC).", "r²SCAN single point (8 atoms, 11×11×11 k-mesh, spin-polarised): 47 s on 4 vCPUs (AMD EPYC).", "Together these used 17 vCPU-minutes."]}}